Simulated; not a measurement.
{"step": "HCOO* → CO2* + H*", "face": "Ru(10-11)", "about": "Part of a network of reactions for the thermal atomic layer deposition of Ru on itself. The slab was cut from the crystal at rev-vdW-DF2's lattice (a = 2.711, c = 4.276 Å), and is 6.5 Å thick, with its lowest 50% of atoms held. In rev-vdW-DF2 its surface energy is 10% above that of the lowest face that was tried, (0001). In rev-vdW-DF2's tests of this slab with Cl, CO and an adatom, a finer k-mesh than the energies' moved an energy of adsorption by up to 0.02 eV (1.0%), a wider cell (where the site was the same) by 0.008 eV (0.4%), and more held layers by 0.09 eV (4.8%), where the percentages are of those energies' mean size.", "method": "Plane-wave PAW DFT in our DFT code. rev-vdW-DF2 made the structures and vibrations, from starts that learned potentials proposed, and r²SCAN+rVV10, optB88-vdW and RPBE are single points on those structures. optB88-vdW is close kin to rev-vdW-DF2, so their agreement shows little, and RPBE has no dispersion, so it binds large fragments too weakly. A star marks what is adsorbed. Each fragment is alone in its cell on a clean face, where a film that grows is crowded and rough. Energies are electronic, with no zero-point energy unless they say so. The slab is Ru56, with its lowest 28 atoms held, in a cell of 0.93 nm² by 22.5 Å, with a dipole correction. Its k-mesh is 2×2 shifted for structures and 3×3 for energies, which are extrapolated from a Gaussian smearing of 0.2 eV. Each energy had a search for lower electronic states. rev-vdW-DF2's also tested for a magnet, and the other methods have spin only where it found one. Wavenumbers are with the slab held still, so by the reduced mass the stretch of a bond to one of its atoms is too low, by up to about half where that atom is much the lighter. Reactants and products are each at their lowest found, and apart, from runs that aren't among those timed here. Atoms count as bonded within 1.22 times the sum of their covalent radii plus 0.1 Å, and hollows of different stacking aren't told apart.", "search": "The learned potential PET-MAD began 18 scans and 40 guesses with the bonds half made, and refined the lowest, which it also tried at 24 other places. Another learned potential climbed from 32 copies of the lowest tops. DFT tried 3 of the lowest paths, and a lower one may exist. Moves between sites and conformers are taken to be faster than the step. One calculator jumped between all these structures, which is the likely cause of any warning on its trajectory's energy.", "known_errors": ["Against 15 barriers of small molecules on Ru, Rh, Ir and NiAl, derived from measurements (three are those of functionals that match molecular beams, one of them RPBE), the mean absolute error was 0.41 eV (46% of the mean size) in rev-vdW-DF2, 0.50 (55%) in r²SCAN+rVV10, 0.35 (39%) in optB88-vdW and 0.16 (18%) in RPBE. On average rev-vdW-DF2 put the 7 from the gas 0.56 eV (77%) too low, the 5 splittings on the surface 0.29 eV (31%) too low and the 3 recombinations 0.28 eV (22%) too high. In rev-vdW-DF2, 29 differences between them of over 0.2 eV (0.87 on average) were 58% off, and 86% had the right sign. So rev-vdW-DF2 missed our pass mark (0.2 eV and 25%, with differences under 50% off and 85% right in sign). RPBE met it. Trends between faces are barely tested. No measured case had a halogen, a precursor or a large ligand, or was on Mo or a silicide.", "A random 162 steps were searched again on PET-MAD alone, about three times as hard and from another seed. In rev-vdW-DF2 its top was over 0.1 eV lower (about 14% of a typical barrier) in 24, and that much higher in 11. Only 10 of the lower ones were converged saddles that lead to the products, and those were at most 0.5 eV lower.", "As a test of the program alone, VASP made r²SCAN+rVV10 single points on the same structures for 1099 steps of smaller fragments without spin. Its barriers differed from our DFT code's by a mean 0.004 eV (0.6% of their mean size), and by at most 0.03."], "outcome": "The top is a saddle that was converged on DFT's forces, with a negative curvature along its mode. DFT relaxations from its two sides gave the structures before and after it. Those could stop at 0.05 eV/Å, so either may be a shelf and no true minimum.", "top_above_the_reactants_eV": {"rev-vdW-DF2": 0.58, "r²SCAN+rVV10": 0.49, "optB88-vdW": 0.72, "RPBE": 0.86, "range": "0.37 eV, 56% of their mean size (0.23 eV without RPBE)"}, "reaction_energy_eV": {"rev-vdW-DF2": -0.07, "r²SCAN+rVV10": -0.23, "optB88-vdW": 0.1, "RPBE": 0.3, "range": "0.53 eV, 303% of their mean size (0.33 eV without RPBE)", "signs": "differ"}, "rates": {"about": "By transition-state theory, at kT/h over the highest in free energy of the top and the two sides, with no tunnelling, diffusion or count of equivalent paths. Where two fragments meet, a constant is per site, and is to be multiplied by both coverages. The adsorbate's atoms vibrate harmonically on a rigid slab, with imaginary modes and those under 50 cm⁻¹ raised to that, which understates the entropy of what is loosely bound.", "°C": [200, 300, 400], "forward": {"rev-vdW-DF2_zero_point_change_to_the_top_eV": -0.18, "rev-vdW-DF2_prefactor_over_the_top_at_300_°C_per_s": "1.8e+12", "log10_rate_constant_per_s": {"rev-vdW-DF2": [8.0, 8.8, 9.3], "r²SCAN+rVV10": [8.9, 9.5, 10.0], "optB88-vdW": [6.4, 7.5, 8.2], "RPBE": [4.9, 6.2, 7.2], "range": [4.0, 3.3, 2.8], "range_without_RPBE": [2.5, 2.0, 1.8]}}, "backward": {"rev-vdW-DF2_zero_point_change_to_the_top_eV": -0.01, "rev-vdW-DF2_prefactor_over_the_top_at_300_°C_per_s": "8.0e+12", "log10_rate_constant_per_s": {"rev-vdW-DF2": [6.1, 7.3, 8.2], "r²SCAN+rVV10": [5.2, 6.6, 7.6], "optB88-vdW": [6.3, 7.5, 8.3], "RPBE": [6.9, 8.0, 8.8], "range": [1.7, 1.4, 1.2], "range_without_RPBE": [1.1, 0.9, 0.7]}}}, "in_rev-vdW-DF2": {"apart": {"HCOO*": "O to 1 Ru (×2)", "H*": "H to 3 Ru", "CO2*": "O to 1 Ru; C to 2 Ru; O to 2 Ru"}, "along_the_path": {"before": {"eV_against_the_top_on_the_structures_mesh": -0.15, "parting_C2–H3_Å": 1.12, "bonded": "O to 2 Ru; C to 2 Ru; O to 1 Ru"}, "top": {"eV_against_the_top_on_the_structures_mesh": 0.0, "parting_C2–H3_Å": 1.48, "bonded": "O to 2 Ru; C to 2 Ru; H to 1 Ru; O to 1 Ru"}, "after": {"eV_against_the_top_on_the_structures_mesh": -0.58, "parting_C2–H3_Å": 2.73, "bonded": "O to 2 Ru; C to 2 Ru; H to 3 Ru; O to 1 Ru"}}, "at_the_top": {"bonds_to_the_slab_Å": {"O1–Ru(s)": [2.14, 2.16], "C2–Ru(s)": [2.14, 2.17], "H3–Ru(s)": [1.71], "O4–Ru(s)": [2.17]}, "own_bonds_Å": {"O1–C2": 1.37, "C2–O4": 1.28}, "bader_charge_e": -0.95, "bader_charges_e": {"O1": -0.99, "C2": 1.1, "H3": -0.03, "O4": -1.03}, "work_function_eV": {"clean": 5.2, "with_it": 5.49}, "d_band_centre_of_the_bonded_atoms_when_clean_eV": -1.38, "largest_move_of_a_slab_atom_Å": 0.1, "wavenumbers_cm-1": "653i 185 222 264 294 332 550 651 706 914 1319 1713", "structure_Å": "O1 0.00 0.00 1.46; C2 -0.07 -1.36 1.38; H3 1.31 -1.89 1.49; O4 -0.89 -2.02 2.11; Ru(s) 1.15 0.56 -0.26; Ru(s) -1.56 0.59 0.08; Ru(s) 1.16 -2.14 -0.19; Ru(s) -1.55 -2.22 0.05"}}, "run_times": ["a search for a fragment's poses with the learned potential PET-MAD (60 atoms): 326 s on 16 vCPUs (AMD EPYC).", "a search for a step's saddles with the learned potential PET-MAD (60 atoms): 746 s on 16 vCPUs (AMD EPYC).", "rev-vdW-DF2 search for a saddle and its ends in our DFT code, with the learned potential PET-MAD choosing the steps (60 atoms): 777 s on 16 vCPUs (Intel Xeon).", "rev-vdW-DF2 relaxation of a slab in our DFT code (56 atoms): 27 s on 16 vCPUs (AMD EPYC).", "rev-vdW-DF2 single point on a slab in our DFT code, with a search for lower electronic states, 3 runs (56 to 60 atoms): 19 to 220 s each on 16 vCPUs (AMD EPYC).", "r²SCAN+rVV10 single point on a slab in our DFT code, with a search for lower electronic states, 2 runs (56 to 60 atoms): 122 to 134 s each on 16 vCPUs (AMD EPYC).", "optB88-vdW single point on a slab in our DFT code, with a search for lower electronic states, 2 runs (56 to 60 atoms): 31 to 45 s each on 16 vCPUs (AMD EPYC).", "RPBE single point on a slab in our DFT code, with a search for lower electronic states, 2 runs (56 to 60 atoms): 29 to 65 s each on 16 vCPUs (AMD EPYC, Intel Xeon).", "searches for saddles and their ends with a learned potential, and not DFT (60 atoms): 20 s on one shared H100.", "rev-vdW-DF2 force constants of an adsorbate by finite differences in our DFT code (60 atoms): 261 s on 16 vCPUs (AMD EPYC)."]}